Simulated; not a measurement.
{"formula": "Bi", "space_group": "C2/m", "property": "surface energy and work function", "of": {"face": "(1 1 0)", "termination": "Bi, with Bi at 2.16 Å beneath it as cut"}, "method": {"name": "r²SCAN+rVV10 on a slab", "program": "dft", "known_error": "In our r²SCAN tests, work functions were 0.2 eV too low on average and up to 0.7 (37 faces of 16 crystals), and five elements' mean surface energies within 21% of measurement; compounds' are untested."}, "notes": ["The surface stress is rough: in our test on one face of a metal, it went from 0.8 to 1.9 N/m with the mesh and the thickness.", "The cut breaks 6.7 Bi–Bi (3.23 Å) bonds per nm², besides 6.7 Bi–Bi (3.58 Å) contacts, for the two new faces together.", "The slab is bare and stoichiometric. A learned potential (PET-OMat) chose its cut and starting positions, from which r²SCAN+rVV10 relaxed it. A reconstruction may have been missed, and no other thickness was tried.", "The values leave out spin–orbit coupling."], "caution": "The crystal's structure or ground state is in some doubt; see the notes after the results.", "structure": {"cell": {"a": 6.79, "b": 6.233, "c": 3.318, "beta": 109.23}, "sites": [["Bi", "4i", 0.2411, 0, 0.1223]], "relaxed_in": "r²SCAN+rVV10", "starting_structure": "a calculated one from the Materials Project", "slab": {"atoms": 8, "thickness_A": 17.9, "surface_cell": {"a": 3.32, "b": 4.61, "gamma": 76.0}}}, "values": {"surface_energy_J_per_m2": 0.46, "work_function_eV": 4.13, "tensile_surface_stress_averaged_over_directions_N_per_m": 0.1, "outer_atoms_move_out_from_slab_middle_A": {"Bi": -0.01}}, "measured": ["Measured on Bi (phase not stated): mean surface energy 0.55 J/m² (523 K, approximate value).", "Measured on Bi (phase not stated): mean surface energy 0.55 J/m² (523 K).", "Measured on Bi (R-3m): work function 4.35 eV (polycrystal).", "Measured on Bi (α-As type, R-3m): work function 4.3 eV.", "Measured on Bi (R-3m): work function 4.25 eV (photoelectric)."], "ground_state": {"method": "r²SCAN+rVV10", "program": "dft", "energy_above_hull_meV_per_atom": 66, "magnetic_order": "none"}, "notes_on_the_results": {"notes": ["The remaining notes are on the crystal's structure and ground state.", "Started from a learned potential's guess instead, DFT relaxes the crystal into another form, with space group Pm-3m and 33.80 Å³ per atom, which is 13 meV per atom lower.", "Another structure of this formula, a measured one (COD 9009658) in space group R-3m, lies 66 meV per atom below the crystal."]}, "run_times": {"this_property": ["The learned potential PET-OMat, first guess at the structure, which DFT may not use (2 atoms): 29 s on 4 vCPUs (AMD EPYC).", "The learned potential PET-OMat, screening and relaxations of candidate slabs, 3 runs (at most 112 atoms): from 36 s (1 face) to 94 s (12 faces) on 16 vCPUs (AMD EPYC), summing to 2.9 min.", "r²SCAN+rVV10 relaxation in a fixed cell, 3 runs (cell with vacuum): from 22 s (10 atoms, 64 k-points, 6 steps) to 78 s (8 atoms, 88 k-points, 10 steps) on 16 vCPUs (Intel Xeon), summing to 2.6 min.", "r²SCAN+rVV10 single point, 3 runs (cell with vacuum): from 14 s (10 atoms, 144 k-points) to 31 s (8 atoms, 204 k-points) on 16 vCPUs (Intel Xeon), summing to 62 s.", "r²SCAN+rVV10 single point, 3 runs (2 atoms): from 32 s (3,024 k-points) to 56 s (3,213 k-points) on 4 vCPUs (Intel Xeon), summing to 2.4 min.", "Together these used 1.9 vCPU-hours.", "These runs were for 3 cuts of its faces together."]}}